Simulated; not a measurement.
{"title": "A matched pair for the selective deposition of Ru: Ru(tmm)(CO)₃, with aniline as the inhibitor, on Ta(110) and on SiO₂", "precursor": "Ru(tmm)(CO)₃ [tricarbonyl(trimethylenemethane)ruthenium]", "inhibitor": "aniline", "series": ["Selective deposition: Ru(tmm)(CO)₃ [tricarbonyl(trimethylenemethane)ruthenium], after aniline, on two surfaces. The first is each member in turn, and the second is amorphous SiO₂ with 4.1 OH per nm²"], "method": "Plane-wave PAW DFT, on periodic slabs. Learned potentials quenched any glass and proposed the poses and paths, and r²SCAN+rVV10 refined the lowest, so it gives the structures, bond lengths and charges. The other functionals' energies are single points on those structures, with hybrids only where the slab has a gap. A lower pose or path may exist, and only a few sorts of first reaction were searched. On a layer those were up to three sorts at what is left of the surface, and one attack on the inhibitor.", "known_errors": "Such calculations failed our test of whether they predict a measured selectivity. A kinetic rule, which we fixed beforehand, turned their energies into a call of growth on one surface, on the other, or with no selectivity. It was right for 22 of 50 published cases (44%), where always saying “no selectivity” is right for 25. Of the 25 selective cases it got 6 and had 3 backwards, and it called 9 of the other 25 selective. Where all the functionals agreed it was right for 19 of 38. On 24 further cases it got 11, as does that same guess. This tests the slabs, the energies and that rule together, and says nothing of any one energy's accuracy. The simpler comparisons of rates that are given here weren't tested themselves, and neither they nor the methods' agreement should be read as a forecast of whether or where a film grows. Each surface is one small, ideal patch, which is taken to stay as it is. A rate is that of the most reactive site that was found, however scarce, so a face with few such sites can seem as reactive as one with many. Steps, grain boundaries, dirt, later reactions, the precursor's decomposition in the gas and the growth of nuclei are left out, so a ratio of first steps' rates isn't a film's selectivity. This method's transition states missed our check against measurements: r²SCAN+rVV10 put 18 of 19, mostly of small molecules on silicon and metals, lower against the gas than experiments do, and was off by 0.38 eV on average (76% of their mean size, or 3.7 decades in a rate at 250 °C), and rev-vdW-DF2 by 0.30 eV (59%). A second check judged r²SCAN+rVV10's mean errors by pass marks that we fixed beforehand. Its measurements are mostly of small molecules, and its desorptions mostly of weakly bound ones, near 200 K. The 55 free-energy barriers to desorption from metals were 22% off, mostly too high, which passes, but is no better than guessing one value for all (rev-vdW-DF2 was 30% off, mostly too low, and misses). Without Au and Ag r²SCAN+rVV10's error is 32%, which would miss. The 31 on bare oxides and graphite were 18% off, which passes (rev-vdW-DF2 was 29% off, and misses). The 20 prefactors of desorption were 1.5 decades off, mostly too high, which only just passes, but is no better than guessing one value for all. The 16 free-energy barriers to a first reaction on metals were 26% off, mostly too low, which misses (rev-vdW-DF2 was 26% off, mostly too low, and misses). The 14 free-energy barriers to a layer's decomposition on metals were 51% off, mostly too high, which misses, and is no better than guessing one value for all (rev-vdW-DF2 was 50% off, and misses). The worst was four times too high, in a perfect layer that left its fragments no free site, and 3 more layers gave no value. The 10 chances that a precursor reacts at a collision were 4.2 decades off, too high in 8, which misses, and is no better than guessing one value for all (rev-vdW-DF2 was 4.0 decades off, too high in 8, and misses). About half of those references are our estimates from the dose that saturates a face, whereas the calculation is for its best site. The 12 chances that H₂ or CH₄ reacts at a collision with a metal were 1.6 decades off, too high in 12, which passes (rev-vdW-DF2 was 1.0 decades off, too high in 10, and passes). The 43 full layers' densities were 27% off, which misses. On metals the outcome was right for 42 of 43 molecules that react on heating, and 18 of 27 that leave whole, which misses. Another 5 of its slowest cases hadn't ended. No rate was checked for a precursor of Mo, Ru or Hf, on a native oxide, or for any precursor on a layer. The SiO₂ slab isn't in its lowest form. The values here count from the slab as it was prepared, unless they say otherwise.", "definitions": "Energies are electronic ones, in eV, with no zero-point term. A binding energy, a top and a reaction energy count from the surface and the molecule apart, and are negative where they lie lower. A reaction's top is its highest saddle, or what stands in for one, and its products may lie higher still. Its barrier is that top above the whole molecule's bound state, as it's given. No barrier was searched between that state and the gas or a path's start, so the desorption barrier is taken as the binding's size. A reaction's values are those of the site where its path was followed, and its product may lie lower at another. A table of the fastest reaction's rates takes each method's own fastest at each temperature. But on a layer each reaction's way in from the gas was followed too, and gives the top where it's the harder step. A star marks what is bound to the surface, and ·H a molecule or ligand that has taken up a hydrogen.", "rates": {"about": "Rates are by transition-state theory, from each named method's energies on r²SCAN+rVV10's structures, with a value for each temperature. The spread is the range of the methods' logarithms. rev-vdW-DF2 and optB88-vdW are close kin, so their agreement shows little. Gases are ideal, with their translation, rigid rotation, symmetry number and spin. Calculated vibrations are r²SCAN+rVV10's harmonic ones, of the whole molecule and of the surface's light atoms that it engages. A small imaginary one counts as real, and any under 50 cm⁻¹ is raised to that. Estimated vibrations come from a rule of ours, which turns a gas's rigid motions into soft vibrations and is fitted to calculated ones, so their prefactors are only typical ones. On 919 calculated states, most of them outside that fit, it misses the free energy's thermal part by 12% on average (about 13-fold in a rate at 280 °C), and by far more with bulky ligands, so it's shifted to match a like calculated state where there is one. For a bulky precursor that is bonded or reacting on an insulator's layer, that shift instead comes from fits of ours to how tightly its structure is held, made on about 4,000 calculated states. With each face left out in turn, they miss those states' thermal part by 5% on average (about threefold in a rate at 250 °C). They're less sure in the most crowded states, and at a top that is no saddle. On a conductor's layer the same fits are used, and are less sure, since they were made on insulators. They're corrected there by half of their mean miss on the clean face, for that precursor or else for others. Every site is taken to cover 0.2 nm², to match the calculated one, to ignore its neighbours and to trap each molecule that strikes it while it's empty. Desorption follows from that by detailed balance. “At once” marks a constant over kT/h, about 10¹³ s⁻¹, where this theory fails and no spread is given. A reaction's rate is how fast an unreacted site is converted for good, if that were its only reaction. A product can fall back until its by-product leaves, or until a further step uses it up, which is assumed to take a second. Only the time that a site spends unreacted is counted, so a rate can exceed that step's. An H atom that splits off an arriving molecule on a metal is assumed not to return. The rate includes the wait for a molecule, so it can't exceed the collisions, and methods that all reach that limit may still differ on the barrier. Tunnelling, other conformers and a weakly bound molecule's free gliding are left out, so the spread isn't the whole error. These are single steps on an ideal face, and not rates of growth.", "celsius": [150, 250, 350], "pressures_Pa": {"precursor": 10, "inhibitor": 100}}, "surfaces": {"Ta(110)": {"is": "bare Ta(110)", "work_function_eV": {"r²SCAN+rVV10": 4.98}}, "SiO₂": {"is": "amorphous SiO₂ with 4.1 OH per nm²", "note": "This is one patch of 1.5 nm² of one glass, whose sites differ from each other and from other patches'. It has strained small rings, and hollows about 5 Å deep.", "its_form_here": "These are the values of another form of the surface, 0.02 eV below the prepared one in r²SCAN+rVV10, to which it relaxed once a molecule was taken off.", "slab's_band_edges_from_the_vacuum_eV": {"r²SCAN+rVV10": {"highest_filled": -7.92, "lowest_empty": -1.73}, "HSE06-D3(BJ)": {"highest_filled": -8.86, "lowest_empty": -1.55}}}}, "precursor_on_the_clean_surfaces": {"Ta(110)": {"cell": "1.23 nm², 64 atoms before the gas, 3×3 k-points and 540 eV", "doubts": ["Some of these results are doubtful; see the notes after them."], "whole_molecule": {"held_by": "12 bonds between its C and the face's Ta, 4 bonds between its Ru and the face's Ta and 6 bonds between its O and the face's Ta", "shortest_distances_Å": {"its C to the face's Ta": 2.15, "its Ru to the face's Ta": 2.83, "its O to the face's Ta": 2.24}, "its_most_stretched_bond": "Ru–C, by 75%", "bader_charge_of_the_bound_molecule_e": -4.31, "binding_energy_eV": {"r²SCAN+rVV10": -8.27, "rev-vdW-DF2": -7.0, "optB88-vdW": -6.72, "spread": "1.55 eV (19%)"}, "vibrations": "calculated", "desorption": {"log10_prefactor_per_second_at_250_C": 20.3, "log10_rate_constant_per_second": {"r²SCAN+rVV10": [-80.0, -60.8, -47.8], "rev-vdW-DF2": [-64.9, -48.6, -37.5], "optB88-vdW": [-61.6, -45.9, -35.3], "spread": [18.4, 14.9, 12.5]}}}, "fastest_reaction_by_r²SCAN+rVV10_at_250_C": {"equation": "Ru(tmm)(CO)₃ → C₇H₅O₃Ru* + H*, by C–H scission", "sort": "scission of one of its C–H bonds", "lengths_at_its_top_Å": {"C–H, parting": 1.5}, "bader_charge_of_the_gas's_atoms_at_its_end_e": -5.16, "barrier_eV": {"r²SCAN+rVV10": 0.55, "rev-vdW-DF2": 0.57, "optB88-vdW": 0.64, "spread": "0.09 eV (16%)"}, "top_eV": {"r²SCAN+rVV10": -7.72, "rev-vdW-DF2": -6.43, "optB88-vdW": -6.08, "spread": "1.64 eV (21%)"}, "reaction_energy_eV": {"r²SCAN+rVV10": -9.0, "rev-vdW-DF2": -7.6, "optB88-vdW": -7.3, "spread": "1.70 eV (19%)"}, "vibrations": "calculated", "log10_prefactor_per_second_at_250_C": 13.2}, "log10_rate_of_the_fastest_reaction_per_site_per_second": {"r²SCAN+rVV10": [4.2, 4.2, 4.1], "rev-vdW-DF2": [4.2, 4.2, 4.1], "optB88-vdW": [4.2, 4.2, 4.1], "spread": [0.0, 0.0, 0.0]}, "other_reactions": [{"equation": "Ru(tmm)(CO)₃ → Ru(tmm)(CO)₂* + CO*", "notes_on_the_results": {"doubts": ["No path was found."]}}], "notes_on_the_results": {"doubts": ["The bound molecule has a bond far longer than in the gas (Ru–C, by 75%), so it's only loosely called whole. Its binding, and the barriers that count from it, are those of a molecule that has already opened or partly come apart.", "No result was reached for scission of its Ru–CO bond, which might be fast."]}}, "SiO₂": {"cell": "1.45 nm², 101 atoms before the gas, 1×1 k-points and 540 eV", "whole_molecule": {"held_by": "1 hydrogen bond between its O and the face's H", "shortest_distances_Å": {"its O to the face's H": 2.04}, "bader_charge_of_the_bound_molecule_e": 0.04, "binding_energy_eV": {"r²SCAN+rVV10": -0.86, "rev-vdW-DF2": -0.73, "optB88-vdW": -1.06, "HSE06-D3(BJ)": -0.93, "ωB97M-V": -0.89, "spread": "0.33 eV (38%)"}, "vibrations": "calculated", "desorption": {"log10_prefactor_per_second_at_250_C": 17.6, "log10_rate_constant_per_second": {"r²SCAN+rVV10": [8.8, 10.5, 11.6], "rev-vdW-DF2": [10.3, 11.7, 12.7], "optB88-vdW": [6.3, 8.5, 9.9], "HSE06-D3(BJ)": [7.9, 9.8, 11.0], "ωB97M-V": [8.4, 10.2, 11.4], "spread": [4.0, 3.2, 2.8]}}}, "fastest_reaction_by_r²SCAN+rVV10_at_250_C": {"equation": "O–H* + Ru(tmm)(CO)₃ → O–Ru(CO)₃(tmm·H)*", "doubts": ["Some of these results are doubtful; see the notes after them."], "sort": "addition of the face's O–H to its tmm ligand and its Ru", "lengths_at_its_top_Å": {"O–H, parting": 1.51, "H–C, forming": 1.3, "Ru–O, forming": 3.41}, "bader_charge_of_the_gas's_atoms_at_its_end_e": 0.73, "barrier_eV": {"r²SCAN+rVV10": 1.03, "rev-vdW-DF2": 0.96, "optB88-vdW": 0.96, "HSE06-D3(BJ)": 1.05, "ωB97M-V": 1.02, "spread": "0.09 eV (9%)"}, "top_eV": {"r²SCAN+rVV10": 0.17, "rev-vdW-DF2": 0.24, "optB88-vdW": -0.1, "HSE06-D3(BJ)": 0.12, "ωB97M-V": 0.13, "spread": "0.34 eV (200%)"}, "reaction_energy_eV": {"r²SCAN+rVV10": -1.23, "rev-vdW-DF2": -1.05, "optB88-vdW": -1.39, "HSE06-D3(BJ)": -1.19, "ωB97M-V": -1.33, "spread": "0.34 eV (28%)"}, "vibrations": "calculated", "log10_prefactor_per_second_at_250_C": 12.0, "notes_on_the_results": {"doubts": ["By r²SCAN+rVV10 at 250 °C its product mostly falls back, so its rate rests on the assumed further step, and would be higher if that is quicker.", "Its reaction energy is that of a lower form of the product, to which no way was calculated."]}}, "log10_rate_of_the_fastest_reaction_per_site_per_second": {"r²SCAN+rVV10": [-3.4, -3.8, -5.5], "rev-vdW-DF2": [-4.3, -5.5, -6.9], "optB88-vdW": [-0.3, -2.2, -4.2], "HSE06-D3(BJ)": [-2.8, -4.1, -5.8], "ωB97M-V": [-3.0, -3.0, -4.6], "spread": [4.0, 3.3, 2.7]}, "other_reactions": [{"equation": "Ru(tmm)(CO)₃ → Ru(tmm)(CO)₂* + CO", "doubts": ["Some of these results are doubtful; see the notes after them."], "r²SCAN+rVV10": {"top_eV": 1.03, "reaction_energy_with_the_by_product_in_the_gas_eV": 0.93}, "notes_on_the_results": {"doubts": ["Its saddle is very loose, or another motion's."]}}]}}, "inhibitor_on_the_clean_surfaces": {"Ta(110)": {"cell": "1.23 nm², 64 atoms before the gas, 3×3 k-points and 510 eV", "whole_molecule": {"held_by": "11 bonds between its C and the face's Ta and 1 bond between its N and the face's Ta", "shortest_distances_Å": {"its C to the face's Ta": 2.32, "its N to the face's Ta": 2.31}, "its_most_stretched_bond": "C–C, by 5%", "bader_charge_of_the_bound_molecule_e": -1.3, "binding_energy_eV": {"r²SCAN+rVV10": -3.91, "rev-vdW-DF2": -3.15, "optB88-vdW": -2.86, "spread": "1.05 eV (27%)"}, "vibrations": "calculated", "desorption": {"log10_prefactor_per_second_at_250_C": 19.5, "log10_rate_constant_per_second": {"r²SCAN+rVV10": [-27.8, -18.8, -12.6], "rev-vdW-DF2": [-18.7, -11.4, -6.5], "optB88-vdW": [-15.3, -8.6, -4.1], "spread": [12.5, 10.2, 8.5]}}}, "fastest_reaction_by_r²SCAN+rVV10_at_250_C": {"equation": "aniline → C₆H₆N* + H*, by C–H scission", "doubts": ["Some of these results are doubtful; see the notes after them."], "sort": "scission of one of its C–H bonds", "lengths_at_its_top_Å": {"C–H, parting": 1.48}, "bader_charge_of_the_gas's_atoms_at_its_end_e": -2.67, "barrier_eV": {"r²SCAN+rVV10": 0.54, "rev-vdW-DF2": 0.49, "optB88-vdW": 0.51, "spread": "0.05 eV (9%)"}, "reaction_energy_eV": {"r²SCAN+rVV10": -4.6, "rev-vdW-DF2": -3.76, "optB88-vdW": -3.49, "spread": "1.11 eV (24%)"}, "vibrations": "calculated", "log10_prefactor_per_second_at_250_C": 12.8, "notes_on_the_results": {"doubts": ["Its reaction energy is that of a lower form of the product, to which no way was calculated."]}}, "log10_rate_of_the_fastest_reaction_per_site_per_second": {"r²SCAN+rVV10": [5.4, 5.4, 5.3], "rev-vdW-DF2": [5.4, 5.4, 5.3], "optB88-vdW": [5.4, 5.4, 5.3], "spread": [0.0, 0.0, 0.0]}, "other_reactions": [{"equation": "aniline → NHPh* + H*, by N–H scission", "doubts": ["Some of these results are doubtful; see the notes after them."], "r²SCAN+rVV10": {"reaction_energy_eV": -5.29}, "notes_on_the_results": {"doubts": ["Its reaction energy is that of a lower form of the product, to which no way was calculated."]}}]}, "SiO₂": {"cell": "1.45 nm², 101 atoms before the gas, 1×1 k-points and 540 eV", "whole_molecule": {"held_by": "1 hydrogen bond between its N and the face's H", "shortest_distances_Å": {"its N to the face's H": 1.73}, "bader_charge_of_the_bound_molecule_e": 0.11, "binding_energy_eV": {"r²SCAN+rVV10": -1.13, "rev-vdW-DF2": -1.03, "optB88-vdW": -1.3, "HSE06-D3(BJ)": -1.16, "ωB97M-V": -1.17, "spread": "0.27 eV (24%)"}, "vibrations": "calculated", "desorption": {"log10_prefactor_per_second_at_250_C": 17.4, "log10_rate_constant_per_second": {"r²SCAN+rVV10": [5.1, 7.5, 9.0], "rev-vdW-DF2": [6.3, 8.5, 9.9], "optB88-vdW": [3.1, 5.8, 7.7], "HSE06-D3(BJ)": [4.7, 7.2, 8.8], "ωB97M-V": [4.7, 7.1, 8.7], "spread": [3.2, 2.7, 2.2]}}}, "fastest_reaction_by_r²SCAN+rVV10_at_250_C": {"equation": "OH* + aniline → NHPh* + H₂O", "doubts": ["Some of these results are doubtful; see the notes after them."], "sort": "condensation of its N–H with the face's O–H group", "lengths_at_its_top_Å": {"N–H, parting": 1.34, "O–H, parting": 1.34, "Si–N, forming": 1.85, "H–O, forming": 1.18}, "barrier_eV": {"r²SCAN+rVV10": 1.66, "rev-vdW-DF2": 1.54, "optB88-vdW": 1.68, "HSE06-D3(BJ)": 1.67, "ωB97M-V": 1.8, "spread": "0.26 eV (16%)"}, "desorption_barrier_of_the_by_product_eV": {"r²SCAN+rVV10": 0.5, "rev-vdW-DF2": 0.38, "optB88-vdW": 0.46, "HSE06-D3(BJ)": 0.39, "ωB97M-V": 0.47, "spread": "0.12 eV (24%)"}, "vibrations": "calculated", "log10_prefactor_per_second_at_250_C": 11.8, "notes_on_the_results": {"doubts": ["An approximate top stands in for its transition state, so its rate is rough.", "Its top is a saddle that a separate search of ours found, and wasn't converged again here."]}}, "log10_rate_of_the_fastest_reaction_per_site_per_second": {"r²SCAN+rVV10": [-6.4, -4.9, -4.1], "rev-vdW-DF2": [-5.8, -4.7, -4.0], "optB88-vdW": [-6.5, -3.6, -3.0], "HSE06-D3(BJ)": [-6.5, -4.7, -4.0], "ωB97M-V": [-8.1, -5.9, -5.0], "spread": [2.3, 2.3, 2.0]}, "other_reactions": [{"equation": "aniline → NHPh* + H*, by N–H scission, opening one of the face's Si–O bonds", "r²SCAN+rVV10": {"reaction_energy_eV": -0.46}, "notes_on_the_results": {"doubts": ["At 250 °C its product mostly falls back."]}}]}}, "inhibitor_layers": {"Ta(110)": {"form": "a layer of C₆H₆N from aniline, held by N–Ta and C–Ta bonds (aniline → C₆H₆N* + ½ H₂)", "molecules_in_the_cell": 3, "molecules_per_nm2": 2.4, "height_Å": 3.1, "bonds_to_the_face": {"N–Ta": {"for_each_molecule": 2.0, "mean_Å": 2.19}, "C–Ta": {"for_each_molecule": 11.0, "mean_Å": 2.45}}, "share_of_the_face_hidden_from_above": 0.88, "widest_opening_from_above_Å": 1.6, "widest_opening_with_one_missing_Å": 4.9, "energy_of_adding_the_first_eV": {"r²SCAN+rVV10": -4.14, "rev-vdW-DF2": -3.45, "optB88-vdW": -3.2, "spread": "0.94 eV (23%)"}}, "SiO₂": {"form": "a layer of C₆H₆N from aniline, held by N–Si bonds, in place of some of the face's OH (aniline + OH* → C₆H₆N* + H₂O)", "molecules_in_the_cell": 5, "molecules_per_nm2": 3.4, "height_Å": 3.9, "bonds_to_the_face": {"N–Si": {"mean_Å": 1.7}}, "hydrogen_bonds": {"the face's O–H to its N": {"for_each_molecule": 0.2, "mean_Å": 1.78}, "its N–H to the face's O": {"for_each_molecule": 0.2, "mean_Å": 2.17}}, "share_of_the_face_hidden_from_above": 0.81, "widest_opening_from_above_Å": 3.2, "widest_opening_with_one_missing_Å": 4.3, "energy_of_adding_the_first_eV": {"r²SCAN+rVV10": 0.11, "rev-vdW-DF2": 0.12, "optB88-vdW": -0.07, "HSE06-D3(BJ)": -0.05, "ωB97M-V": 0.0, "spread": "0.19 eV (173%)"}, "notes_on_the_results": {"doubts": ["By r²SCAN+rVV10 this form wouldn't be taken up in 100 s at 100 Pa and then stay for a second, between 100 and 300 °C, so the layer may not form.", "At 200 °C, with the inhibitor at 100 Pa and what it gives off at 0.1 Pa, this layer's free energy is about 0.4 eV a cell above that of a layer of 1 molecule, by r²SCAN+rVV10 and a lone molecule's thermal terms. So it would fill only with more of the inhibitor, or less of that gas."]}}}, "precursor_on_a_full_layer": {"Ta(110)": {"cell": "1.23 nm², with 103 atoms in the slab and its layer, 3×3 k-points and a cutoff of 540 eV", "not_searched": ["No attack on the inhibitor was searched, since none of the usual sorts suits it and this precursor.", "The clean face's reaction Ru(tmm)(CO)₃ → Ru(tmm)(CO)₂* + CO* wasn't searched here."], "whole_molecule": {"held_by": "no bond or hydrogen bond, going by distances", "shortest_distances_Å": {"its O to an inhibitor's H": 2.55}, "height_of_its_Ru_above_the_undisturbed_layer's_highest_heavy_atom_Å": 3.4, "bader_charge_of_the_bound_molecule_e": -0.04, "binding_energy_eV": {"r²SCAN+rVV10": -0.62, "rev-vdW-DF2": -0.51, "optB88-vdW": -0.71, "spread": "0.20 eV (32%)"}, "vibrations": "estimated", "desorption": {"log10_prefactor_per_second_at_250_C": 17.6, "log10_rate_constant_per_second": {"r²SCAN+rVV10": [11.4, 12.6, "at once"], "rev-vdW-DF2": [12.8, "at once", "at once"], "optB88-vdW": [10.5, 11.8, 12.7], "spread": [2.3, null, null]}}}, "fastest_reaction_by_r²SCAN+rVV10_at_250_C": {"equation": "Ru(tmm)(CO)₃ → C₇H₅O₃Ru* + H*, by C–H scission", "sort": "scission of one of its C–H bonds", "lengths_at_its_top_Å": {"C–H, parting": 1.45}, "barrier_eV": {"r²SCAN+rVV10": 1.46, "rev-vdW-DF2": 1.61, "optB88-vdW": 1.8, "spread": "0.34 eV (23%)"}, "top_eV": {"r²SCAN+rVV10": 0.83, "rev-vdW-DF2": 1.09, "optB88-vdW": 1.09, "spread": "0.26 eV (31%)"}, "reaction_energy_eV": {"r²SCAN+rVV10": -0.79, "rev-vdW-DF2": -0.43, "optB88-vdW": -0.44, "spread": "0.36 eV (46%)"}, "vibrations": "estimated", "log10_prefactor_per_second_at_250_C": 11.4}, "log10_rate_of_the_fastest_reaction_per_site_per_second": {"r²SCAN+rVV10": [-10.0, -8.5, -7.5], "rev-vdW-DF2": [-13.1, -11.0, -9.6], "optB88-vdW": [-13.1, -11.0, -9.6], "spread": [3.1, 2.5, 2.1]}}, "SiO₂": "It wasn't calculated, since this layer isn't shown to stay at any of these temperatures, by any of the methods."}, "precursor_on_a_layer_with_one_molecule_missing": {"Ta(110)": {"cell": "1.23 nm², with 90 atoms in the slab and its layer, 3×3 k-points and a cutoff of 540 eV", "doubts": ["Some of these results are doubtful; see the notes after them."], "not_searched": ["No further reaction was searched, since in the learned potential the precursor reacts freely with the face itself."], "whole_molecule": {"held_by": "bonding of its C to the face's Ta, bonding of its Ru to the face's Ta, bonding of its O to the face's Ta, bonding of its H to the face's Ta and hydrogen bonding of its O to an inhibitor's H", "shortest_distances_Å": {"its C to the face's Ta": 2.1}, "height_of_its_Ru_above_the_undisturbed_layer's_highest_heavy_atom_Å": -0.2, "bader_charge_of_the_bound_molecule_e": -3.8, "binding_energy_eV": {"r²SCAN+rVV10": -5.86, "rev-vdW-DF2": -4.84, "optB88-vdW": -4.66, "spread": "1.20 eV (20%)"}, "vibrations": "estimated", "desorption": {"log10_prefactor_per_second_at_250_C": 20.3, "log10_rate_constant_per_second": {"r²SCAN+rVV10": [-49.8, -36.4, -27.3], "rev-vdW-DF2": [-37.6, -26.5, -19.0], "optB88-vdW": [-35.4, -24.8, -17.6], "spread": [14.4, 11.6, 9.7]}}}, "fastest_reaction_by_r²SCAN+rVV10_at_250_C": {"equation": "Ru(tmm)(CO)₃ → C₇H₅O₃Ru* + H*, by C–H scission", "sort": "scission of one of its C–H bonds", "lengths_at_its_top_Å": {"C–H, parting": 1.44}, "barrier_eV": {"r²SCAN+rVV10": 0.55, "rev-vdW-DF2": 0.56, "optB88-vdW": 0.61, "spread": "0.06 eV (11%)"}, "top_eV": {"r²SCAN+rVV10": -5.32, "rev-vdW-DF2": -4.28, "optB88-vdW": -4.05, "spread": "1.27 eV (24%)"}, "reaction_energy_eV": {"r²SCAN+rVV10": -6.29, "rev-vdW-DF2": -5.16, "optB88-vdW": -4.97, "spread": "1.32 eV (21%)"}, "vibrations": "estimated", "log10_prefactor_per_second_at_250_C": 12.6}, "log10_rate_of_the_fastest_reaction_per_site_per_second": {"r²SCAN+rVV10": [4.2, 4.2, 4.1], "rev-vdW-DF2": [4.2, 4.2, 4.1], "optB88-vdW": [4.2, 4.2, 4.1], "spread": [0.0, 0.0, 0.0]}, "notes_on_the_results": {"doubts": ["It counts as whole here, but has taken so much charge from the surface that it has all but reacted."]}}, "SiO₂": "It wasn't calculated, since this layer isn't shown to stay at any of these temperatures, by any of the methods."}, "comparison": {"about": "These are calculated steps on ideal slabs, and no forecast of whether or where a film grows, even where the methods agree. A rule that we built on such steps called 22 of 50 published cases of selective deposition rightly (44%), where always saying “no selectivity” gets 25. What follows comes from the same states as the rates above. The precursor's uptake is how often an empty site gains it for at least a second. Where the bound molecule stays that long, every collision is assumed to count, less any that a calculated saddle before that state turns back. Otherwise it's the collisions times the chance of its likeliest reaction that leaves its central atom there. It has a range where a product can fall back or carry that atom off, or where the whole molecule, if it ignored its neighbours, would fill most sites but leaves within a second, as the further step that uses that state up takes a second or no time. Where r²SCAN+rVV10 has a by-product leave within that second, its calculated exit is the further step, and gives no range. By our own criterion the inhibitor stays where a lone molecule takes the layer's form within 100 s at 100 Pa, and then can't return to the gas within a second. A form that loses an H to a metal, or an acidic one to a bare metallic nitride's N or a metal's adsorbed O (whose hop to the metal is assumed), stays instead unless it's over 0.2 eV uphill in free energy, with that H adsorbed or gone as H₂ at 0.1 Pa, and always where we lack the H's energy. The layer is then taken to be complete, unless heat removes one of its molecules, or takes one over the top of a scission on a metal (other than a β hydrogen's), within a second, which may only thin it, and the precursor then has no rate. Nor has it where a form that wouldn't last crosses such a top, or loses one of two fragments other than H, sooner than it returns to the gas. Otherwise, where no form stays the surface is taken to be clean, though a few molecules may still break there, and where only another form does, whose layer wasn't calculated, the precursor has no rate. A layer is full by our own cut-off on what a further molecule gains, and a missing molecule's site is as it was before the inhibitor came. Further bonds, cross-links and reactions of a molecule's leftover ligands are left out, and only a few sorts of loss were searched. A form that has given off a by-product is assumed not to return, though on a hydroxylated oxide it might, by taking a neighbouring OH's proton.", "the_inhibitor's_fate": {"Ta(110)": {"note": "These leave out its decomposition, which has no calculated rate.", "r²SCAN+rVV10": ["stays unless it decomposes", "stays unless it decomposes", "stays unless it decomposes"], "rev-vdW-DF2": ["stays unless it decomposes", "stays unless it decomposes", "stays unless it decomposes"], "optB88-vdW": ["stays unless it decomposes", "stays unless it decomposes", "stays unless it decomposes"]}, "SiO₂": {"r²SCAN+rVV10": ["reacts too slowly to stay", "reacts too slowly to stay", "reacts too slowly to stay"], "rev-vdW-DF2": ["reacts too slowly to stay", "reacts too slowly to stay", "reacts too slowly to stay"], "optB88-vdW": ["reacts too slowly to stay", "reacts too slowly to stay", "reacts too slowly to stay"], "HSE06-D3(BJ)": ["reacts too slowly to stay", "reacts too slowly to stay", "reacts too slowly to stay"], "ωB97M-V": ["reacts too slowly to stay", "reacts too slowly to stay", "reacts too slowly to stay"]}}, "log10_of_the_precursor's_uptake_on_Ta(110)_over_that_on_SiO₂": {"without the inhibitor": {"r²SCAN+rVV10": [7.6, 8.0, "7.0 to 9.6"], "rev-vdW-DF2": [8.5, "7.9 to 9.6", "7.5 to 11.0"], "optB88-vdW": [4.5, "4.7 to 6.4", "4.8 to 8.3"], "spread": [4.0, 3.3, 2.7]}}, "at_250_C": {"the inhibitor": "By r²SCAN+rVV10, on Ta(110) the inhibitor stays unless it decomposes, and on SiO₂ it reacts too slowly to stay. On Ta(110) no rate is given for the layer's loss by heat or H₂. On SiO₂ the inhibitor would react in about 10^4.9 s, so a longer dose or a slightly lower barrier would leave some of it. On SiO₂ the inhibitor's own barrier is rough, as its top is no saddle.", "without the inhibitor": "By r²SCAN+rVV10, on Ta(110) the precursor binds by 8.3 eV and stays, and is assumed to be taken up at every collision, which is an upper limit, as any barrier on its way in is left out. On Ta(110) its bound state already has a bond far longer than in the gas, and so is partly reacted. On SiO₂ the precursor is taken up by reacting (O–H* + Ru(tmm)(CO)₃ → O–Ru(CO)₃(tmm·H)*), at about 10^-4 s⁻¹. Its calculated uptake is at least tenfold faster on Ta(110) by all 3 methods."}}, "run_times": {"about": "Measured hours of all the calculations that this pair draws on, most of which other records share. A card is a GPU.", "programs": ["dft", "dft", "PET-MAD-S 1.6.0", "dft-python", "simple-dftd3 1.7"], "r²SCAN+rVV10": {"core_hours": 2557.98}, "rev-vdW-DF2": {"core_hours": 251.44}, "optB88-vdW": {"core_hours": 248.26}, "HSE06-D3(BJ)": {"core_hours": 3.92, "card_hours": 0.13}, "ωB97M-V": {"core_hours": 11.46, "card_hours": 0.27}, "searches, and other runs": {"core_hours": 735.22, "card_hours": 0.22}}}